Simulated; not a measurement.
{"formula": "ZrS2", "space_group": "P-3m1", "property": "relaxed structure and ground state", "method": {"name": "rev-vdW-DF2", "program": "VASP 6.6.1", "in_general": "The crystal is relaxed with density functional theory in VASP, a plane-wave PAW code, using rev-vdW-DF2, a nonlocal van der Waals functional, with spin. DFT starts from a learned potential's guess (PET-MAD or PET-OMat) where that lies near the starting structure, and from the starting structure too where the guess goes far. A few collinear magnetic orders are tried wherever a moment survives, and the relaxation keeps the starting symmetry unless such an order lowers it. All this is at 0 K, for perfectly ordered crystals, without zero-point energy, spin–orbit coupling or a Hubbard U. VASP gives the energies, forces and stresses, and our own optimiser moves the atoms and the cell, with the stress corrected for the finite cutoff."}, "structure": {"cell": {"a": 3.657, "c": 5.82}, "sites": [["Zr", "1a", 0, 0, 0], ["S", "2d", "1/3", "2/3", 0.2507]], "relaxed_in": "rev-vdW-DF2", "starting_structure": "a calculated one from the Materials Project", "before_relaxation": {"space_group": "P-3m1", "cell": {"a": 3.691, "c": 6.041}, "sites": [["Zr", "1a", 0, 0, 0], ["S", "2d", "1/3", "2/3", 0.2379]]}}, "values": {"volume_Å3_per_atom": 22.47, "density_g_per_cm3": 3.83, "formation_energy_eV_per_atom": -1.638, "band_gap_eV": 0.76, "least_direct_gap_eV": 1.46, "magnetic_order": "none"}, "notes_on_the_results": {"notes": ["Relaxed ZrS₂: space group P-3m1, 3 atoms in the primitive cell, 22.47 Å³ per atom, 3.83 g/cm³", "Neighbours: Zr has 6 S at 2.57 Å [ZrS₆ octahedron]. S has 3 Zr at 2.57 Å. The shortest Zr–Zr distance is 3.66 Å.", "The strongest bonds, judged by their lengths, form layers, and the shortest contact between those is S–S at 3.59 Å.", "Formation energy: −1.638 eV per atom, from hcp Zr (space group P6_3/mmc) and orthorhombic S₈ (space group Fddd).", "Magnetism: no moments survive from a start with parallel spins.", "Band gap (rev-vdW-DF2): 0.76 eV, indirect, from a point near k = (0.04, 0.02, 0) to L. The least direct gap is 1.46 eV, at Γ. Here k is in the reciprocal axes of the conventional cell."]}, "run_times": {"this_calculation": ["VASP, rev-vdW-DF2 single point, 2 runs (3 atoms): 19 s (75 k-points, spin-polarised, light settings) and 27 s (384 k-points) on 32 vCPUs (AMD EPYC).", "The learned potential PET-OMat, finite-difference Hessian to precondition DFT's relaxation, 3 runs (3 atoms): 11 to 13 s each on 4 vCPUs (AMD EPYC), summing to 35 s.", "VASP, rev-vdW-DF2 relaxation, 3 runs (3 atoms): from 43 s (320 k-points, 3 steps) to 1.7 min (196 k-points, 3 steps) on 32 vCPUs (AMD EPYC), summing to 3.4 min.", "VASP, rev-vdW-DF2 single point with band energies (3 atoms, 320 k-points, bands at 294 k-points): 62 s on 32 vCPUs (AMD EPYC).", "Together these used 2.8 vCPU-hours."]}}